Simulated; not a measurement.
{"formula": "Fe5Ni7", "space_group": "C2/m", "property": "surface energy and work function", "of": {"face": "(0 0 1)", "terminations": ["FeNi2, with Fe2Ni at 1.83 Å beneath it as cut", "FeNi2, with FeNi2 at 1.79 Å and Fe2Ni at 3.62 Å beneath it as cut"]}, "method": {"name": "r²SCAN on a slab", "program": "dft", "known_error": "In our r²SCAN tests on four faces of Fe and Ni, work functions were 0.25 to 1.0 eV too low, and Fe's mean surface energy matched measurement; other magnets' are untested."}, "notes": ["The slab was started in the crystal's magnetic order, and no other was tried at the face.", "The surface stress is rough: in our test on one face of a metal, it went from 0.8 to 1.9 N/m with the mesh and the thickness.", "The moments are sizes, for each element's outermost atoms, however deep those lie. Each is within a sphere whose radius is about 0.4 of its atom's shortest bond, so a change in that bond at the face changes the value by that alone.", "The cut breaks 32.6 Fe–Ni (2.46 to 2.54 Å), 27.2 Ni–Ni (2.50 to 2.56 Å) and 5.4 Fe–Fe (2.50 Å) bonds per nm², for the two new faces together.", "The slab's two sides differ, so its energy and stress are their means, and any pair of numbers is in the order of the terminations.", "The slab is bare and stoichiometric. A learned potential (PET-OMat) chose its cut and starting positions, from which r²SCAN relaxed it, with its middle held. A reconstruction may have been missed, and no other thickness was tried.", "The remaining notes are on the crystal's structure and ground state.", "r²SCAN puts the magnetic metals Cr, Fe and Co too low in energy beside many of their compounds, so one that has been made can seem unstable, most of all where that element is among its competing phases.", "r²SCAN can give a metal moments that are too large, or that the real one lacks, and can choose the wrong order."], "values": {"mean_surface_energy_J_per_m2": 2.47, "work_function_eV": [4.63, 4.69], "mean_tensile_surface_stress_averaged_over_directions_N_per_m": 2.4, "outer_atoms_move_out_from_slab_middle_A": [{"Fe": 0.05, "Ni": -0.08}, {"Ni": -0.07, "Fe": 0.03}], "moment_within_spheres_of_topmost_atoms_μB": [{"Fe": 3.25, "Ni": 0.82}, {"Fe": 3.24, "Ni": 0.8}], "their_moment_within_spheres_in_the_crystal_μB": [{"Fe": 3.0, "Ni": 0.74}, {"Fe": 3.01, "Ni": 0.7}]}, "structure": {"cell": {"a": 10.682, "b": 3.446, "c": 7.235, "beta": 90.55}, "sites": [["Fe", "2a", 0, 0, 0], ["Fe", "4i", 0.1683, 0, 0.2432], ["Fe", "4i", 0.3382, 0, 0.4922], ["Ni", "2c", 0, 0, 0.5], ["Ni", "4i", 0.1658, 0, 0.7507], ["Ni", "4i", 0.3327, 0, 0.9988], ["Ni", "4i", 0.4977, 0, 0.7497]], "relaxed_in": "r²SCAN", "starting_structure": "a calculated one from the Alexandria database", "slab": {"atoms": 24, "thickness_A": 14.5, "surface_cell": {"a": 3.45, "b": 5.61, "gamma": 107.9}}}, "ground_state": {"method": "r²SCAN", "program": "dft", "energy_above_hull_meV_per_atom": 46, "magnetic_order": "ferromagnetic"}, "notes_on_the_results": {"notes": ["Another cut of this face gives 2.5 J/m², as the mean of its two sides."]}, "run_times": {"this_property": ["The learned potential PET-OMat, first guess at the structure, which DFT may not use (12 atoms): 9 s on 4 vCPUs (AMD EPYC).", "The learned potential PET-OMat, screening and relaxations of candidate slabs, 3 runs (at most 96 atoms): from 25 s (1 face) to 2.4 min (15 faces) on 16 vCPUs, summing to 4.4 min.", "r²SCAN relaxation in a fixed cell, 2 runs (72 atoms, 20 k-points, spin-polarised, cell with vacuum, 4 steps): 9 s each on one H100 GPU.", "r²SCAN relaxation in a fixed cell (24 atoms, 121 k-points, spin-polarised, cell with vacuum, 4 steps): 3.5 min on 16 vCPUs (AMD EPYC).", "r²SCAN single point (72 atoms, 48 k-points, spin-polarised, cell with vacuum): 12 s on one H100 GPU.", "r²SCAN single point, 2 runs (12 atoms, 1,536 k-points, spin-polarised): 3.9 to 5.8 min each on 4 vCPUs (Intel Xeon 6975P-C).", "r²SCAN single point, 3 runs (spin-polarised): from 49 s (12 atoms, 2,304 k-points) to 10 min (24 atoms, 256 k-points, cell with vacuum) on 16 vCPUs, summing to 17 min.", "r²SCAN relaxation in a fixed cell (24 atoms, 121 k-points, spin-polarised, cell with vacuum, 5 steps): 2.3 min on 16 vCPUs (Intel Xeon).", "r²SCAN single point (24 atoms, 256 k-points, spin-polarised, cell with vacuum): 3.9 min on 16 vCPUs (Intel Xeon).", "Together these used 8.8 vCPU-hours and 29 s of an H100.", "These runs were for 4 cuts of its faces together."]}}